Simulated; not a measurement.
{"material": "amorphous TiO₂", "defect": "Br in place of O", "method": "These results are calculated by density functional theory, in the hybrid HSE06 unless a key names another functional. The film is modelled by 6 periodic cells, with no surface, which were chosen from 8 for a low energy and a wide gap. First the learned potential PET-MAD-S 1.6 quenched them from the melt at about 50 K/ps, with springs to keep hot anions from pairing. r²SCAN then aged each by keeping whichever of over 100 local disturbances lowered it, and r²SCAN+rVV10 relaxed it to zero stress. Plain r²SCAN then relaxed its atoms once more. Each site is a random O atom of a cell. The film only relaxes about the defect, and isn't melted or annealed with it, so an impurity that was there during growth may be bonded otherwise. Our plane-wave PAW DFT code relaxed each charge at fixed volume and spin, first in r²SCAN (500 eV) from distorted starts and from the neighbouring charges' structures, and then in HSE06 (450 eV) from the best of those, at Γ. Spin–orbit coupling and zero-point motion are left out. Charged cells have Kumagai and Oba's correction, and vertical levels that of Gake et al., both in our own code, with the film's dielectric constants from perturbation theory in r²SCAN, at Γ in one to three of its cells.", "known_error": "In our tests, mostly on vacancies, H and main-group guests in oxides and nitrides, a site's thermodynamic level in HSE06 moved by 0.05 eV in VASP at the same structures (root mean square), by 0.2 in a cell four times as large, and by 0.2 with 60% more starts, which moved a mean of six sites by 0.1. Most hardly moved, and a few by 1 eV or more. Those starts moved HSE06's vertical levels by 0.4 eV, and formation energies in both HSE06 and r²SCAN by 0.2, apart from two sites in Si₃N₄. Where we compared them, HSE06's gaps of such cells lay from about 1.5 eV under measured ones (SiO₂ and AlN) to about 1 over (Nb₂O₅), so whether a level near an edge is in a real film's gap isn't settled.", "check_against_measurements": "In HSE06, eleven vertical levels in amorphous oxides were 0.9 eV from measured absorption, photoemission and detrapping energies (root mean square), which misses our bar of 0.6, though an absorption also has the attraction that these leave out. The error in a change was 1.2 eV, against 2.1 for predicting none. HSE06's thermodynamic levels in two silicate glasses failed against redox potentials in melts: under 80% of pairs were in order, and changes were worse than predicting none. A melt compensates each charge and these cells don't, and the errors follow the defect's charge, by about 1 eV for each unit.", "definitions": "A level is the Fermi level at which two relaxed charges are equal in energy, whatever barrier lies between them. A vertical level keeps the atoms of its first charge, and has no attraction between electron and hole. Each method's edges are its own highest filled and lowest empty levels of the same cell with nothing added. They can be tail states, and they and the film's own traps can lie on the miscoordinated atoms that a fast quench leaves. U is the level at which a charge gains an electron less that at which it loses one. It is given only at sites where every carrier is on or beside the defect, so its mean needn't be the difference of the mean levels. A carrier counts as spread if under about half of it lies in a sphere of 15 atoms' volume. So small a cell can't hold a shallow, hydrogen-like state. A state with no unpaired electron is spin-restricted. Each method has its own state of each charge, which is the lowest that it found, except that one with a spread carrier has to be 0.7 eV lower to count, and one with a carrier trapped elsewhere 0.5 eV. Charges that weren't tried can be lower, as the film itself can trap further carriers. A bond is any contact within 0.45 Å of the covalent radii's sum that no third atom bridges at over 80°. Formation energies have the Fermi level at the method's own valence edge, and exchange atoms with solid Br₂ and O₂ molecules. They leave out what the glass itself gained, where undoing the defect shows a gain. An atom's spin or share is that in its Voronoi cell.", "charges_tried": ["+1", "0", "−1"], "site": "1 of 6", "place_angstrom": [1.79, 2.48, 8.04], "bonds_of_the_O_that_was_there_in_r2scan": "Ti at 1.92, Ti at 1.99, Ti at 2.14 Å", "the_host_cells_atoms_by_number_of_bonds_in_r2scan": {"O": {"2": 14, "3": 55, "4": 3}, "Ti": {"4": 1, "5": 11, "6": 22, "7": 2}}, "structure_before_relaxing_made_from_the_r2scan_host": {"lattice_angstrom": [[10.664, 0.099, 0.021], [0.099, 10.546, 0.112], [0.021, 0.118, 11.075]], "positions_angstrom": {"O1": [8.8, 3.4, 10.56], "O2": [9.72, 7.33, 10.16], "O3": [4.75, 6.49, 8.78], "O4": [3.1, 1.81, 10.62], "O5": [5.94, 9.86, 2.09], "O6": [5.13, 2.06, 8.07], "O7": [6.82, 10.5, 8.27], "O8": [3.29, 4.92, 2.75], "O9": [7.16, 10.32, 5.16], "O10": [10.29, 5.09, 1.02], "O11": [2.86, 7.14, 7.31], "O12": [4.77, 0.85, 5.67], "O13": [10.26, 10.37, 5.11], "O14": [7.7, 7.9, 4.35], "O15": [4.46, 7.49, 2.28], "O16": [3.17, 9.18, 0.49], "O17": [6.52, 1.99, 11.0], "O18": [8.03, 10.03, 11.21], "O19": [10.56, 7.24, 7.83], "O20": [1.97, 7.42, 9.89], "O21": [2.68, 9.36, 2.98], "O22": [3.44, 0.05, 8.22], "O23": [3.84, 6.53, 4.94], "O24": [1.55, 10.35, 9.68], "O25": [4.18, 1.03, 3.21], "O26": [5.15, 9.0, 4.48], "O27": [8.65, 10.0, 3.05], "O28": [1.54, 6.83, 1.8], "O29": [9.84, 3.79, 7.91], "O30": [1.67, 1.27, 3.7], "O31": [7.6, 3.96, 4.65], "O32": [9.68, 2.14, 3.57], "O33": [9.09, 7.87, 1.73], "O34": [2.23, 4.7, 11.14], "O35": [9.08, 6.11, 3.54], "O36": [8.79, 5.57, 6.03], "O37": [9.51, 9.46, 8.94], "O38": [1.17, 9.17, 7.6], "O39": [0.3, 9.16, 2.86], "O40": [4.83, 3.27, 4.34], "O41": [8.1, 3.45, 1.87], "O42": [4.47, 4.78, 6.66], "O43": [0.3, 9.07, 0.34], "O44": [8.47, 1.62, 6.17], "O45": [6.2, 7.94, 11.08], "O46": [2.41, 3.32, 5.16], "O47": [3.74, 4.14, 9.2], "O48": [6.92, 1.63, 3.42], "O49": [5.19, 10.28, 10.47], "O50": [0.47, 2.68, 10.43], "O51": [5.61, 3.86, 1.54], "O52": [7.49, 5.64, 0.33], "O53": [6.21, 4.44, 9.73], "O54": [10.56, 7.53, 4.98], "O55": [2.18, 8.62, 5.2], "O56": [6.32, 6.72, 5.97], "O57": [9.71, 1.13, 1.04], "O58": [5.24, 8.75, 7.02], "O59": [1.5, 4.92, 8.7], "O60": [6.12, 5.5, 3.34], "O61": [4.41, 6.05, 11.19], "O62": [0.78, 4.79, 3.56], "O63": [0.85, 3.05, 1.94], "O64": [8.29, 8.88, 6.92], "O65": [8.31, 1.38, 9.09], "O66": [10.45, 3.67, 5.52], "O67": [1.2, 5.61, 6.14], "O68": [10.38, 1.09, 7.86], "O69": [7.39, 6.85, 8.74], "O70": [2.15, 0.57, 5.9], "O71": [7.06, 3.81, 7.34], "Ti72": [9.82, 2.92, 1.1], "Ti73": [3.1, 5.91, 9.79], "Ti74": [6.64, 3.42, 3.13], "Ti75": [5.33, 3.8, 8.12], "Ti76": [3.32, 10.65, 10.24], "Ti77": [4.73, 5.55, 1.94], "Ti78": [8.93, 7.76, 8.34], "Ti79": [7.44, 5.97, 4.61], "Ti80": [0.98, 4.05, 7.27], "Ti81": [3.41, 1.68, 4.71], "Ti82": [3.72, 8.1, 3.95], "Ti83": [9.38, 8.11, 3.58], "Ti84": [5.81, 10.7, 3.7], "Ti85": [1.64, 8.59, 1.57], "Ti86": [0.62, 2.85, 3.87], "Ti87": [0.65, 8.61, 9.5], "Ti88": [4.6, 6.89, 6.95], "Ti89": [1.29, 10.05, 4.34], "Ti90": [9.83, 2.5, 9.2], "Ti91": [6.24, 6.41, 10.04], "Ti92": [1.54, 0.41, 7.6], "Ti93": [1.39, 4.95, 1.73], "Ti94": [1.28, 7.54, 6.52], "Ti95": [9.12, 6.42, 0.58], "Ti96": [3.77, 4.58, 4.9], "Ti97": [5.05, 0.29, 7.38], "Ti98": [10.35, 5.62, 4.93], "Ti99": [9.4, 9.91, 1.3], "Ti100": [5.06, 8.83, 0.93], "Ti101": [8.68, 0.77, 4.37], "Ti102": [2.23, 3.2, 9.84], "Ti103": [8.46, 3.6, 6.33], "Ti104": [6.75, 8.65, 5.86], "Ti105": [7.0, 3.58, 0.18], "Ti106": [6.84, 0.49, 10.09], "Ti107": [8.76, 10.77, 7.73], "Br108": [1.79, 2.48, 8.04]}}, "gap_in_hse06_ev": 4.27, "gap_in_r2scan_ev": 3.01, "levels": [{"charges": "+1/0", "above_valence_edge_in_hse06_ev": 3.65, "below_conduction_edge_in_hse06_ev": 0.62, "above_valence_edge_in_r2scan_ev": 2.91, "notes_on_hse06": ["Here the spin changes on the atoms beside the Br, and hardly on the Br itself."]}, {"charges": "0/−1", "above_valence_edge_in_hse06_ev": 3.39, "below_conduction_edge_in_hse06_ev": 0.88, "above_valence_edge_in_r2scan_ev": 3.0, "notes_on_hse06": ["Here a carrier lies mainly on the film's atoms beyond the defect's first neighbours at charge −1, in a trap that the film has anyway or that the defect made."]}, {"charges": "+1/−1", "above_valence_edge_in_hse06_ev": 3.52, "below_conduction_edge_in_hse06_ev": 0.75, "above_valence_edge_in_r2scan_ev": 2.96, "notes_on_hse06": ["Here a carrier lies mainly on the film's atoms beyond the defect's first neighbours at charge −1, in a trap that the film has anyway or that the defect made."]}], "vertical_levels": [{"from_charge": "0", "to_charge": "+1", "above_valence_edge_in_hse06_ev": 2.59, "below_conduction_edge_in_hse06_ev": 1.68}], "states_in_hse06": [{"charge": "+1", "unpaired_electrons": 0, "lowest_of_the_charges_tried_at_fermi_levels": "below 3.52 eV", "formation_energy_in_r2scan_ev": 0.33, "correction_included_in_hse06_ev": 0.17, "bonds_of_the_added_Br": "Ti at 2.66, Ti at 2.67, Ti at 2.76 Å", "unpaired_electrons_tried_in_either_method": [0], "starts": {"HSE06": 2, "r²SCAN": 7}, "largest_force_ev_per_angstrom": 0.028, "relaxed_positions_of_atoms_that_moved_over_0.15_angstrom": {"O3": [4.92, 6.48, 8.68], "O8": [3.41, 5.06, 2.84], "O11": [2.85, 6.91, 7.57], "O12": [4.66, 0.94, 5.78], "O13": [10.16, 10.24, 5.16], "O19": [10.44, 6.84, 7.76], "O20": [1.99, 7.53, 10.02], "O29": [9.69, 3.81, 7.97], "O30": [1.47, 1.1, 3.77], "O34": [2.43, 4.53, 11.54], "O38": [1.09, 8.92, 7.68], "O40": [5.03, 3.47, 4.25], "O46": [2.49, 3.17, 4.78], "O47": [3.71, 4.3, 9.27], "O55": [2.19, 8.42, 5.25], "O59": [1.43, 5.12, 9.2], "O60": [6.22, 5.65, 3.2], "O61": [4.43, 6.17, 11.07], "O63": [0.72, 3.06, 2.02], "O66": [10.3, 3.67, 5.35], "O69": [7.44, 6.98, 8.82], "O70": [2.09, 0.25, 5.89], "Ti73": [3.22, 6.11, 9.53], "Ti80": [0.42, 4.97, 7.79], "Ti81": [3.16, 1.45, 4.75], "Ti87": [0.63, 8.62, 9.74], "Ti89": [1.17, 9.9, 4.43], "Ti92": [1.48, 0.13, 7.64], "Ti94": [1.38, 7.43, 6.53], "Ti102": [2.31, 3.37, 10.19], "Br108": [2.02, 2.73, 7.61]}}, {"charge": "0", "unpaired_electrons": 1, "carriers": "on or beside the defect", "formation_energy_in_r2scan_ev": 3.24, "bonds_of_the_added_Br": "Ti at 2.65, Ti at 2.66, Ti at 2.70, Ti at 3.23 Å", "atoms_with_most_spin": [{"atom": "Ti80", "spin": 0.84, "from_the_added_atom_angstrom": 2.6, "bonds": "O at 1.81, O at 1.96, O at 1.99, O at 2.03, Br at 2.65 Å"}], "unpaired_electrons_tried_in_either_method": [1], "starts": {"HSE06": 3, "r²SCAN": 10}, "largest_force_ev_per_angstrom": 0.017, "relaxed_positions_of_atoms_that_moved_over_0.15_angstrom": {"O3": [4.95, 6.45, 8.66], "O8": [3.4, 5.1, 2.88], "O11": [2.84, 6.88, 7.59], "O12": [4.66, 0.94, 5.76], "O13": [10.15, 10.24, 5.17], "O16": [3.18, 9.31, 0.58], "O19": [10.49, 6.91, 7.75], "O20": [2.02, 7.59, 10.03], "O29": [9.64, 3.77, 7.94], "O30": [1.45, 1.09, 3.78], "O32": [9.61, 2.0, 3.61], "O34": [2.5, 4.41, 11.68], "O38": [1.14, 8.94, 7.7], "O40": [5.03, 3.49, 4.25], "O46": [2.47, 3.17, 4.77], "O47": [3.74, 4.29, 9.31], "O55": [2.17, 8.42, 5.25], "O59": [1.51, 5.15, 9.35], "O60": [6.22, 5.65, 3.18], "O61": [4.41, 6.18, 11.08], "O63": [0.69, 3.05, 2.03], "O66": [10.3, 3.67, 5.36], "O69": [7.47, 6.95, 8.83], "O70": [2.09, 0.26, 5.88], "Ti73": [3.21, 6.14, 9.5], "Ti80": [0.53, 4.91, 7.85], "Ti81": [3.14, 1.45, 4.74], "Ti87": [0.64, 8.64, 9.72], "Ti89": [1.15, 9.89, 4.44], "Ti92": [1.48, 0.14, 7.64], "Ti94": [1.36, 7.39, 6.54], "Ti102": [2.32, 3.41, 10.23], "Br108": [2.03, 2.74, 7.63]}}, {"charge": "−1", "unpaired_electrons": 2, "carriers": "some trapped elsewhere in the film", "lowest_of_the_charges_tried_at_fermi_levels": "above 3.52 eV", "formation_energy_in_r2scan_ev": 6.25, "correction_included_in_hse06_ev": -0.11, "bonds_of_the_added_Br": "Ti at 2.64, Ti at 2.65, Ti at 2.80 Å", "atoms_with_most_spin": [{"atom": "Ti107", "spin": 0.87, "from_the_added_atom_angstrom": 4.8, "bonds": "O at 2.01, O at 2.06, O at 2.06, O at 2.11, O at 2.12, O at 2.13 Å"}, {"atom": "Ti73", "spin": 0.83, "from_the_added_atom_angstrom": 4.1, "bonds": "O at 1.98, O at 1.99, O at 2.04, O at 2.08, O at 2.10, O at 2.19, O at 2.69 Å"}], "other_minima": [{"uncorrected_energy_over_this_in_hse06_ev": 0.15, "unpaired_electrons": 2}, {"uncorrected_energy_over_this_in_hse06_ev": 0.16, "unpaired_electrons": 2}, {"uncorrected_energy_over_this_in_hse06_ev": 0.86, "unpaired_electrons": 0}], "unpaired_electrons_tried_in_either_method": [0, 2], "starts": {"HSE06": 4, "r²SCAN": 13}, "largest_force_ev_per_angstrom": 0.04, "relaxed_positions_of_atoms_that_moved_over_0.15_angstrom": {"O19": [10.45, 6.83, 7.76], "O20": [1.91, 7.54, 9.99], "O29": [9.66, 3.8, 7.92], "O30": [1.48, 1.11, 3.75], "O34": [2.38, 4.65, 11.39], "O38": [1.02, 8.95, 7.62], "O40": [5.06, 3.53, 4.27], "O46": [2.5, 3.17, 4.76], "O55": [2.15, 8.43, 5.16], "O59": [1.41, 5.04, 9.1], "O60": [6.27, 5.63, 3.18], "O66": [10.33, 3.7, 5.33], "O70": [2.12, 0.25, 5.86], "O71": [6.96, 3.83, 7.22], "Ti80": [0.4, 4.95, 7.71], "Ti81": [3.17, 1.45, 4.74], "Ti87": [0.6, 8.64, 9.72], "Ti89": [1.15, 9.93, 4.41], "Ti92": [1.48, 0.13, 7.62], "Ti102": [2.32, 3.32, 10.13], "Ti107": [8.8, 10.67, 7.57], "Br108": [2.05, 2.7, 7.57]}}]}